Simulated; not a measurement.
{"fragment": "MoF2", "formula": "MoF2", "covered_by": "I*, 7 in the cell, or 6.2 a nm²", "face": "Mo(110)", "about": "Part of a network of reactions for the thermal atomic layer deposition of Mo on itself. The slab was cut from the crystal at rev-vdW-DF2's lattice (a = 3.149 Å), and is 6.7 Å thick, with its lowest 50% of atoms held. In rev-vdW-DF2's tests of this slab with Cl, CO and an adatom, a finer k-mesh than the energies' moved an energy of adsorption by up to 0.03 eV (1.5%), a wider cell (where the site was the same) by 0.02 eV (0.8%), and more held layers by 0.02 eV (0.9%), where the percentages are of those energies' mean size. ", "method": "Plane-wave PAW DFT in our DFT code. rev-vdW-DF2 made the structures and vibrations, from starts that learned potentials proposed, and r²SCAN+rVV10, optB88-vdW and RPBE are single points on those structures. optB88-vdW is close kin to rev-vdW-DF2, so their agreement shows little. RPBE has no dispersion, so it binds large fragments too weakly, to the slab and to each other. A star marks what is adsorbed. Energies are electronic, with no zero-point energy unless they say so. PET-MAD ran with D3 dispersion. The slab is Mo64, with its lowest 32 atoms held, in a cell of 1.12 nm² by 22.5 Å, with a dipole correction. Its k-mesh is 2×2 shifted for structures and 3×3 for energies, which are extrapolated from a Gaussian smearing of 0.2 eV. Each energy had a search for lower electronic states. rev-vdW-DF2's also tested for a magnet, and the other methods have spin only where it found one. In a bond or a structure the slab's atoms are marked (s) and the layer's (l), and z is from the slab's highest atom under the layer alone. Atoms count as bonded within 1.22 times the sum of their covalent radii plus 0.1 Å, and hollows of different stacking aren't told apart. Wavenumbers are with the slab held still, so by the reduced mass the stretch of a bond to one of its atoms is too low, by up to about half where that atom is much the lighter. The layer is held still too, so the stretch of a heavy atom's bond to one of its light atoms can be several times too low. The layer's copies are spectators, and whatever the equation names is added to them. Every structure has that same count, which stay whole on the slab but are arranged anew, and its energy is taken against the layer alone, as its own search arranged it, which needn't be the lowest way. What is added can squeeze the spectators into the rest of a small cell, which can cost more than on a wide face at this coverage. Only a metal atom that is added, bare or in a complex, may bond to spectators, and not if one of its ligands is their like. Any other bond to one counts as another species, and so as another step. Whether such a layer would form, or last at a process's temperature, isn't tested here.", "the_layer_alone_in_rev-vdW-DF2": {"copies_by_their_bonds": {"I to 3 Mo": 6, "I to 4 Mo": 1}}, "known_errors": ["Against 9 binding energies of H, O and small molecules on Ru, Rh and Ir, derived from measurements, the mean absolute error was 0.33 eV (29% of the mean size) in rev-vdW-DF2, 0.49 (43%) in r²SCAN+rVV10, 0.33 (29%) in optB88-vdW and 0.29 (25%) in RPBE. In rev-vdW-DF2, all of them were too strong. RPBE's error is mostly that of NH₃ and two alkanes, which it binds too weakly or not at all. In rev-vdW-DF2, 7 differences between them of over 0.2 eV (0.61 on average) were 25% off, and 100% had the right sign. So rev-vdW-DF2 missed our pass mark (0.2 eV and 25%, with differences under 50% off and 85% right in sign). Trends between faces are barely tested. No measured case had a halogen, a precursor or a large ligand, or was on Mo or a compound.", "In all 26 whole reactions that were checked against tabulated enthalpies (of metal halides, carbonyls and RuO₄), all four methods put the way from the gaseous precursor to the film too far uphill, by a mean 1.6 to 1.9 eV a molecule (47% to 57% of the mean size). Their spread doesn't show this error, and how it's shared among the steps is unknown.", "That check is of clean faces. Among spectators only two values were checked, water's binding among O on Ru and CO's barrier to burning among O on Rh (with 0.44 of a layer, against the measured 0.5), and the mean absolute error was 0.18 eV (20% of the mean size) in rev-vdW-DF2, 0.33 (37%) in r²SCAN+rVV10, 0.18 (21%) in optB88-vdW and 0.27 (30%) in RPBE. These are too few for a pass.", "A lower arrangement may exist. A fragment that is no step's reactant has seldom had such a start.", "Of 161 random states and tops on covered faces, a search twice as long from another seed found one lower by over 0.1 eV for 29 (18%), by 1.12 eV at most, and only a higher one for 25. It found one for 1 of the 2 that had none.", "In 14 random cases with no spin in the narrower cells, VASP's r²SCAN+rVV10 gave the saddles' heights over their two ends within 0.008 eV of this program's on average (1.0% of their mean size), and 0.04 eV at worst."], "search": "The learned potential PET-MAD relaxed 56 starts, and then 32 changes to the lowest. Another learned potential relaxed the lowest again. DFT relaxed 5 of the proposed structures.", "reaction": "Mo(solid) + 2 HF(g) → MoF2* + H2(g)", "its_energy_eV": {"covered": {"rev-vdW-DF2": -0.63, "r²SCAN+rVV10": -0.73, "optB88-vdW": -0.82, "RPBE": 0.06, "range": "0.88 eV, 157% of their mean size (0.19 eV without RPBE)", "signs": "differ, but only by RPBE's"}, "clean": {"rev-vdW-DF2": -1.92, "r²SCAN+rVV10": -2.14, "optB88-vdW": -2.18, "RPBE": -1.42}}, "rise_from_the_clean_face_eV": {"rev-vdW-DF2": 1.3, "r²SCAN+rVV10": 1.41, "optB88-vdW": 1.35, "RPBE": 1.48, "range": "0.18 eV, 13% of their mean size (0.11 eV without RPBE)", "signs": "agree"}, "in_rev-vdW-DF2": {"bonded": "Mo to 4 Mo; F to 1 Mo; Mo to a spectator's I (×3)", "bonded_on_the_clean_face": "Mo to 4 Mo; F to 1 Mo (×2)", "bonds_to_the_slab_Å": {"Mo1–Mo(s)": [2.57, 2.57, 2.92, 3.0], "F2–Mo(s)": [2.11]}, "own_bonds_Å": {"Mo1–F2": 2.09, "Mo1–F3": 1.95}, "bader_charge_e": -0.39, "bader_charges_e": {"Mo1": 0.98, "F2": -0.69, "F3": -0.67}, "work_function_eV": {"the_layer_alone": 4.12, "with_it": 4.62}, "wavenumbers_cm-1": "65 111 136 164 169 175 321 415 542", "to_the_nearest_spectators_Å": ["Mo1–I(l) 2.87", "Mo1–I(l) 3.26", "Mo1–I(l) 3.26"], "structure_Å": "Mo1 0.00 0.00 1.91; F2 1.70 -1.20 2.06; F3 0.12 -0.09 3.85; Mo(s) -0.93 -1.33 -0.08; Mo(s) -1.77 1.25 -0.17; Mo(s) 1.78 -1.26 -0.05; Mo(s) 0.95 1.32 -0.08; I(l) -2.29 1.62 2.51; I(l) -2.51 -2.07 2.21; I(l) 1.11 3.05 2.21"}, "run_times": ["a search for a fragment's layers with the learned potential PET-MAD (74 atoms): 528 s on 16 vCPUs (AMD EPYC).", "anneals by molecular dynamics, and relaxations with a learned potential, and not DFT (71 atoms): 73 s on one shared H100.", "relaxations with a learned potential, and not DFT, 2 runs (71 to 74 atoms): 1 to 2 s each on one shared H100.", "rev-vdW-DF2 relaxation of a slab in our DFT code, 10 runs (71 to 74 atoms): 49 to 841 s each on 16 vCPUs (AMD EPYC, Intel Xeon).", "rev-vdW-DF2 single point on a slab in our DFT code, with a search for lower electronic states, 4 runs (71 to 74 atoms): 50 to 369 s each on 16 vCPUs (AMD EPYC, Intel Xeon).", "a search for a fragment's poses with the learned potential PET-MAD (67 atoms): 107 s on 16 vCPUs (AMD EPYC).", "a search for a fragment's poses among spectators with the learned potential PET-MAD (74 atoms): 288 s on 16 vCPUs (Intel Xeon).", "r²SCAN+rVV10 single point on a slab in our DFT code, with a search for lower electronic states, 2 runs (71 to 74 atoms): 153 to 154 s each on 16 vCPUs (AMD EPYC).", "optB88-vdW single point on a slab in our DFT code, with a search for lower electronic states, 2 runs (71 to 74 atoms): 46 to 63 s each on 16 vCPUs (AMD EPYC).", "RPBE single point on a slab in our DFT code, with a search for lower electronic states, 2 runs (71 to 74 atoms): 42 to 52 s each on 16 vCPUs (AMD EPYC).", "rev-vdW-DF2 force constants of an adsorbate by finite differences in our DFT code (74 atoms): 877 s on 16 vCPUs (Intel Xeon)."]}